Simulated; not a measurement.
{"formula": "Y2Ni4SnGe3", "space_group": "P-4m2", "property": "plasma frequency and Fermi velocity", "method": {"name": "r²SCAN", "program": "The DFT code and BoltzTraP2 26.3.1", "known_error": "In our tests on 28 metals, its plasma frequencies missed the measured ones by 13% in the median and were mostly too high, most of all in the magnets Fe and FeSn, at 1.7 and 2.6 times the measured."}, "notes": ["BoltzTraP2 interpolated the bands from 765 irreducible k-points. The sums over the Fermi surface are at 300 K, without spin–orbit coupling. The plasma frequency is Drude's, unscreened. All electrons are taken to have one mean free path λ, which isn't calculated. Correlations that make electrons heavier are left out."], "structure": {"cell": {"a": 4.09, "c": 9.888}, "sites": [["Y", "2g", 0, 0.5, 0.2357], ["Ni", "1a", 0, 0, 0], ["Ni", "1b", 0.5, 0.5, 0], ["Ni", "2g", 0, 0.5, 0.6416], ["Sn", "1c", 0.5, 0.5, 0.5], ["Ge", "1d", 0, 0, 0.5], ["Ge", "2g", 0, 0.5, 0.8762]], "relaxed_in": "r²SCAN", "starting_structure": "a calculated one from the Alexandria database"}, "values": {"plasma_frequency_eV": 4.87, "rms_fermi_velocity_1e5_m_per_s": 5.22, "resistivity_times_mean_free_path_1e-16_ohm_m2": 11.5, "lowest_plasma_frequency_eV": 4.57, "highest_plasma_frequency_eV": 5.01, "resistivity_times_mean_free_path_along_best_axis_1e-16_ohm_m2": 10.4, "resistivity_times_mean_free_path_along_worst_axis_1e-16_ohm_m2": 14.6}, "ground_state": {"method": "r²SCAN", "program": "dft", "energy_above_hull_meV_per_atom": 24, "magnetic_order": "none"}, "notes_on_the_results": {"notes": ["The plasma frequency is 5.01 eV in the ab plane and 4.57 along c, with a root mean square of 4.87. On their own k-mesh, these sums have 0.55 states per eV and atom at the Fermi level.", "The resistivity times λ is 10.4 × 10⁻¹⁶ Ω m² in the ab plane and 14.6 along c, with a harmonic mean of 11.5."]}, "run_times": {"this_property": ["r²SCAN single point with band energies (10 atoms, 256 k-points, bands at 56 k-points): 26 s on 4 vCPUs (AMD EPYC).", "r²SCAN single point with band energies, 6 runs (10 atoms, 256 k-points): from 12 s (bands at 135 k-points) to 32 s (bands at 765 k-points) on 16 vCPUs (AMD EPYC), summing to 2.4 min.", "BoltzTraP2, band interpolation and Boltzmann transport, 4 runs (10 atoms, 7 bands): from 5 s (56 irreducible k-points) to 9 s (765 irreducible k-points) on 4 vCPUs (AMD EPYC), summing to 25 s.", "Together these used 42 vCPU-minutes."]}}